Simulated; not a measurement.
{"series": "Core levels of the products of the adsorption of EtSH on bare oxides", "what_changes": "the oxide", "about": "These values are gathered from the members' own records, and the series may have further members that aren't given here. A pair of members is compared in the methods that have both. The methods disagree on it if two put it in opposite orders, each by more than any stated margin, and it's otherwise too close to tell if one is within that margin. Signs are counted likewise. A percentage is null where the mean size is within the margin. Agreement between methods doesn't show that they're right.", "quantities": [{"quantity": "S 2p3/2 binding energy from the clean face's vacuum level, in eV", "methods_and_checks": ["Plane-wave PAW DFT in VASP 6.6.1, as the difference of total energies with and without a core hole, corrected on a surface for the hole's periodic images. Each functional takes the same structure, which r²SCAN+rVV10 in our DFT code relaxed, mostly from a learned potential's proposal. Each element's binding energies are tied to one measured line, so the functionals' agreement on their size shows little, and it's their changes between members that test them. The runs have a frozen core, and on our test molecules r²SCAN's 2p shifts of Al, Si, P and S were on average 6 to 7% larger than all-electron PySCF's, by up to 0.6 eV, and some metals' were off by as large a share or more. A small shift whose initial- and final-state parts nearly cancel can be off by a larger one. A member with unlike atoms of an element gives the sort that its note names. Unless the quantity names an element, that atom can be of another element from one member to the next, as the one that binds comes first. Outside metals each face has its own zero, its vacuum level, so a change of binding energy between faces includes that of their potentials, and spectra wouldn't show it as it stands. Members can differ in their site and coverage, and their own records have the known errors."], "members": [{"member": "bare wurtzite ZnO(10-10)", "note": "2p3/2 of S in C2H5S, bonded to C, and to Zn of the surface; its sort is unchecked against measurements", "r²SCAN": 166.65, "HSE06": 166.61, "PBEsol": 166.8}, {"member": "bare β-Ga₂O₃(010)", "note": "2p3/2 of S in C2H5S, bonded to C, and to 2 Ga of the surface; its sort is unchecked against measurements", "r²SCAN": 168.63, "HSE06": 168.67, "PBEsol": 168.71}, {"member": "bare bixbyite Y₂O₃(111)", "note": "2p3/2 of S in C2H5S, bonded to C, and to 3 Y of the surface; its sort is unchecked against measurements", "r²SCAN": 166.3, "HSE06": 166.32, "PBEsol": 166.42}, {"member": "bare bixbyite In₂O₃(111)", "note": "2p3/2 of S in C2H5S, bonded to C, and to 2 In of the surface; its sort is unchecked against measurements", "r²SCAN": 167.03, "HSE06": 167.04, "PBEsol": 167.17}, {"member": "bare hexagonal La₂O₃(0001)", "note": "2p3/2 of S in C2H5S, bonded to C, and to 3 La of the surface; its own record has a doubt; its sort is unchecked against measurements. Its energy was slow to settle, as La₂O₃'s is without a hole too.", "r²SCAN": 165.74, "HSE06": 165.8, "PBEsol": 165.88}, {"member": "bare monoclinic HfO₂(-111)", "note": "2p3/2 of S in C2H5S, bonded to C, and to Hf of the surface; its sort is unchecked against measurements", "r²SCAN": 166.48, "HSE06": 166.5, "PBEsol": 166.63}], "agreement": {"margin": 0.1, "all methods": {"on_each_member's_sign": {"agree": 6, "disagree": 0}, "on_each_pair's_order": {"agree": 15, "disagree": 0}}, "HSE06 against r²SCAN": {"on_each_member's_sign": {"agree": 6, "disagree": 0}, "on_each_pair's_order": {"agree": 15, "disagree": 0}, "mean_difference": 0.0183, "mean_absolute_difference_as_percent_of_the_mean_size": 0.0, "mean_absolute_difference_in_changes_between_members_as_percent_of_their_mean_size": 3.5}, "PBEsol against r²SCAN": {"on_each_member's_sign": {"agree": 6, "disagree": 0}, "on_each_pair's_order": {"agree": 15, "disagree": 0}, "mean_difference": 0.13, "mean_absolute_difference_as_percent_of_the_mean_size": 0.1, "mean_absolute_difference_in_changes_between_members_as_percent_of_their_mean_size": 2.6}}}, {"quantity": "shift from free EtSH's S bonded to H and C, in eV", "methods_and_checks": ["Plane-wave PAW DFT in VASP 6.6.1, as the difference of total energies with and without a core hole, corrected on a surface for the hole's periodic images. Each functional takes the same structure, which r²SCAN+rVV10 in our DFT code relaxed, mostly from a learned potential's proposal. Each element's binding energies are tied to one measured line, so the functionals' agreement on their size shows little, and it's their changes between members that test them. The runs have a frozen core, and on our test molecules r²SCAN's 2p shifts of Al, Si, P and S were on average 6 to 7% larger than all-electron PySCF's, by up to 0.6 eV, and some metals' were off by as large a share or more. A small shift whose initial- and final-state parts nearly cancel can be off by a larger one. A member with unlike atoms of an element gives the sort that its note names. Unless the quantity names an element, that atom can be of another element from one member to the next, as the one that binds comes first. Outside metals each face has its own zero, its vacuum level, so a change of binding energy between faces includes that of their potentials, and spectra wouldn't show it as it stands. Members can differ in their site and coverage, and their own records have the known errors."], "members": [{"member": "bare wurtzite ZnO(10-10)", "note": "2p3/2 of S in C2H5S, bonded to C, and to Zn of the surface; counted from free EtSH's S bonded to H and C; its sort is unchecked against measurements", "r²SCAN": -2.52, "HSE06": -2.58, "PBEsol": -2.42}, {"member": "bare β-Ga₂O₃(010)", "note": "2p3/2 of S in C2H5S, bonded to C, and to 2 Ga of the surface; counted from free EtSH's S bonded to H and C; its sort is unchecked against measurements", "r²SCAN": -0.54, "HSE06": -0.53, "PBEsol": -0.51}, {"member": "bare bixbyite Y₂O₃(111)", "note": "2p3/2 of S in C2H5S, bonded to C, and to 3 Y of the surface; counted from free EtSH's S bonded to H and C; its sort is unchecked against measurements", "r²SCAN": -2.87, "HSE06": -2.87, "PBEsol": -2.79}, {"member": "bare bixbyite In₂O₃(111)", "note": "2p3/2 of S in C2H5S, bonded to C, and to 2 In of the surface; counted from free EtSH's S bonded to H and C; its sort is unchecked against measurements", "r²SCAN": -2.14, "HSE06": -2.15, "PBEsol": -2.05}, {"member": "bare hexagonal La₂O₃(0001)", "note": "2p3/2 of S in C2H5S, bonded to C, and to 3 La of the surface; counted from free EtSH's S bonded to H and C; its own record has a doubt; its sort is unchecked against measurements. Its energy was slow to settle, as La₂O₃'s is without a hole too.", "r²SCAN": -3.43, "HSE06": -3.39, "PBEsol": -3.34}, {"member": "bare monoclinic HfO₂(-111)", "note": "2p3/2 of S in C2H5S, bonded to C, and to Hf of the surface; counted from free EtSH's S bonded to H and C; its sort is unchecked against measurements", "r²SCAN": -2.7, "HSE06": -2.7, "PBEsol": -2.59}], "agreement": {"margin": 0.1, "all methods": {"on_each_member's_sign": {"agree": 6, "disagree": 0}, "on_each_pair's_order": {"agree": 15, "disagree": 0}}, "HSE06 against r²SCAN": {"on_each_member's_sign": {"agree": 6, "disagree": 0}, "on_each_pair's_order": {"agree": 15, "disagree": 0}, "mean_difference": -0.00333, "mean_absolute_difference_as_percent_of_the_mean_size": 0.8, "mean_absolute_difference_in_changes_between_members_as_percent_of_their_mean_size": 3.3}, "PBEsol against r²SCAN": {"on_each_member's_sign": {"agree": 6, "disagree": 0}, "on_each_pair's_order": {"agree": 15, "disagree": 0}, "mean_difference": 0.0833, "mean_absolute_difference_as_percent_of_the_mean_size": 3.5, "mean_absolute_difference_in_changes_between_members_as_percent_of_their_mean_size": 2.7}}}, {"quantity": "C 1s binding energy from the clean face's vacuum level, in eV", "methods_and_checks": ["Plane-wave PAW DFT in VASP 6.6.1, as the difference of total energies with and without a core hole, corrected on a surface for the hole's periodic images. Each functional takes the same structure, which r²SCAN+rVV10 in our DFT code relaxed, mostly from a learned potential's proposal. Each element's binding energies are tied to one measured line, so the functionals' agreement on their size shows little, and it's their changes between members that test them. The runs have a frozen core, and on our test molecules r²SCAN's 2p shifts of Al, Si, P and S were on average 6 to 7% larger than all-electron PySCF's, by up to 0.6 eV, and some metals' were off by as large a share or more. A small shift whose initial- and final-state parts nearly cancel can be off by a larger one. A member with unlike atoms of an element gives the sort that its note names. Unless the quantity names an element, that atom can be of another element from one member to the next, as the one that binds comes first. Outside metals each face has its own zero, its vacuum level, so a change of binding energy between faces includes that of their potentials, and spectra wouldn't show it as it stands. Members can differ in their site and coverage, and their own records have the known errors."], "members": [{"member": "bare wurtzite ZnO(10-10)", "note": "1s of C in C2H5S, bonded to 2 H, C and S; its sort is unchecked against measurements", "r²SCAN": 290.28, "HSE06": 290.27, "PBEsol": 290.3}, {"member": "bare β-Ga₂O₃(010)", "note": "1s of C in C2H5S, bonded to 2 H, C and S; its sort is unchecked against measurements", "r²SCAN": 290.97, "HSE06": 291.02, "PBEsol": 290.98}, {"member": "bare bixbyite Y₂O₃(111)", "note": "1s of C in C2H5S, bonded to 2 H, C and S; its sort is unchecked against measurements", "r²SCAN": 290.18, "HSE06": 290.22, "PBEsol": 290.18}, {"member": "bare bixbyite In₂O₃(111)", "note": "1s of C in C2H5S, bonded to 2 H, C and S; its sort is unchecked against measurements", "r²SCAN": 290.51, "HSE06": 290.52, "PBEsol": 290.51}, {"member": "bare hexagonal La₂O₃(0001)", "note": "1s of C in C2H5S, bonded to 2 H, C and S; its own record has a doubt; its sort is unchecked against measurements. Its energy was slow to settle, as La₂O₃'s is without a hole too.", "r²SCAN": 289.5, "HSE06": 289.56, "PBEsol": 289.53}, {"member": "bare monoclinic HfO₂(-111)", "note": "1s of C in C2H5S, bonded to 2 H, C and S; its sort is unchecked against measurements", "r²SCAN": 290.09, "HSE06": 290.11, "PBEsol": 290.11}], "agreement": {"margin": 0.1, "all methods": {"on_each_member's_sign": {"agree": 6, "disagree": 0}, "on_each_pair's_order": {"agree": 13, "disagree": 0, "too_close_to_tell": 2}}, "HSE06 against r²SCAN": {"on_each_member's_sign": {"agree": 6, "disagree": 0}, "on_each_pair's_order": {"agree": 13, "disagree": 0, "too_close_to_tell": 2}, "mean_difference": 0.0283, "mean_absolute_difference_as_percent_of_the_mean_size": 0.0, "mean_absolute_difference_in_changes_between_members_as_percent_of_their_mean_size": 5.6}, "PBEsol against r²SCAN": {"on_each_member's_sign": {"agree": 6, "disagree": 0}, "on_each_pair's_order": {"agree": 13, "disagree": 0, "too_close_to_tell": 2}, "mean_difference": 0.0133, "mean_absolute_difference_as_percent_of_the_mean_size": 0.0, "mean_absolute_difference_in_changes_between_members_as_percent_of_their_mean_size": 2.5}}}, {"quantity": "shift from free EtSH's C bonded to 2 H, C and S, in eV", "methods_and_checks": ["Plane-wave PAW DFT in VASP 6.6.1, as the difference of total energies with and without a core hole, corrected on a surface for the hole's periodic images. Each functional takes the same structure, which r²SCAN+rVV10 in our DFT code relaxed, mostly from a learned potential's proposal. Each element's binding energies are tied to one measured line, so the functionals' agreement on their size shows little, and it's their changes between members that test them. The runs have a frozen core, and on our test molecules r²SCAN's 2p shifts of Al, Si, P and S were on average 6 to 7% larger than all-electron PySCF's, by up to 0.6 eV, and some metals' were off by as large a share or more. A small shift whose initial- and final-state parts nearly cancel can be off by a larger one. A member with unlike atoms of an element gives the sort that its note names. Unless the quantity names an element, that atom can be of another element from one member to the next, as the one that binds comes first. Outside metals each face has its own zero, its vacuum level, so a change of binding energy between faces includes that of their potentials, and spectra wouldn't show it as it stands. Members can differ in their site and coverage, and their own records have the known errors."], "members": [{"member": "bare wurtzite ZnO(10-10)", "note": "1s of C in C2H5S, bonded to 2 H, C and S; counted from free EtSH's C bonded to 2 H, C and S; its sort is unchecked against measurements", "r²SCAN": -1.26, "HSE06": -1.28, "PBEsol": -1.28}, {"member": "bare β-Ga₂O₃(010)", "note": "1s of C in C2H5S, bonded to 2 H, C and S; counted from free EtSH's C bonded to 2 H, C and S; its sort is unchecked against measurements", "r²SCAN": -0.57, "HSE06": -0.53, "PBEsol": -0.61}, {"member": "bare bixbyite Y₂O₃(111)", "note": "1s of C in C2H5S, bonded to 2 H, C and S; counted from free EtSH's C bonded to 2 H, C and S; its sort is unchecked against measurements", "r²SCAN": -1.36, "HSE06": -1.33, "PBEsol": -1.4}, {"member": "bare bixbyite In₂O₃(111)", "note": "1s of C in C2H5S, bonded to 2 H, C and S; counted from free EtSH's C bonded to 2 H, C and S; its sort is unchecked against measurements", "r²SCAN": -1.03, "HSE06": -1.04, "PBEsol": -1.07}, {"member": "bare hexagonal La₂O₃(0001)", "note": "1s of C in C2H5S, bonded to 2 H, C and S; counted from free EtSH's C bonded to 2 H, C and S; its own record has a doubt; its sort is unchecked against measurements. Its energy was slow to settle, as La₂O₃'s is without a hole too.", "r²SCAN": -2.04, "HSE06": -1.99, "PBEsol": -2.06}, {"member": "bare monoclinic HfO₂(-111)", "note": "1s of C in C2H5S, bonded to 2 H, C and S; counted from free EtSH's C bonded to 2 H, C and S; its sort is unchecked against measurements", "r²SCAN": -1.45, "HSE06": -1.44, "PBEsol": -1.47}], "agreement": {"margin": 0.1, "all methods": {"on_each_member's_sign": {"agree": 6, "disagree": 0}, "on_each_pair's_order": {"agree": 13, "disagree": 0, "too_close_to_tell": 2}}, "HSE06 against r²SCAN": {"on_each_member's_sign": {"agree": 6, "disagree": 0}, "on_each_pair's_order": {"agree": 13, "disagree": 0, "too_close_to_tell": 2}, "mean_difference": 0.0167, "mean_absolute_difference_as_percent_of_the_mean_size": 2.1, "mean_absolute_difference_in_changes_between_members_as_percent_of_their_mean_size": 6.0}, "PBEsol against r²SCAN": {"on_each_member's_sign": {"agree": 6, "disagree": 0}, "on_each_pair's_order": {"agree": 13, "disagree": 0, "too_close_to_tell": 2}, "mean_difference": -0.03, "mean_absolute_difference_as_percent_of_the_mean_size": 2.3, "mean_absolute_difference_in_changes_between_members_as_percent_of_their_mean_size": 2.1}}}, {"quantity": "shift from free EtSH's C bonded to 3 H and C, in eV", "methods_and_checks": ["Plane-wave PAW DFT in VASP 6.6.1, as the difference of total energies with and without a core hole, corrected on a surface for the hole's periodic images. Each functional takes the same structure, which r²SCAN+rVV10 in our DFT code relaxed, mostly from a learned potential's proposal. Each element's binding energies are tied to one measured line, so the functionals' agreement on their size shows little, and it's their changes between members that test them. The runs have a frozen core, and on our test molecules r²SCAN's 2p shifts of Al, Si, P and S were on average 6 to 7% larger than all-electron PySCF's, by up to 0.6 eV, and some metals' were off by as large a share or more. A small shift whose initial- and final-state parts nearly cancel can be off by a larger one. A member with unlike atoms of an element gives the sort that its note names. Unless the quantity names an element, that atom can be of another element from one member to the next, as the one that binds comes first. Outside metals each face has its own zero, its vacuum level, so a change of binding energy between faces includes that of their potentials, and spectra wouldn't show it as it stands. Members can differ in their site and coverage, and their own records have the known errors."], "members": [{"member": "bare wurtzite ZnO(10-10)", "note": "1s of C in C2H5S, bonded to 3 H and C; counted from free EtSH's C bonded to 3 H and C; its sort is unchecked against measurements", "r²SCAN": -1.05, "HSE06": -1.05, "PBEsol": -1.1}, {"member": "bare β-Ga₂O₃(010)", "note": "1s of C in C2H5S, bonded to 3 H and C; counted from free EtSH's C bonded to 3 H and C; its sort is unchecked against measurements", "r²SCAN": -0.23, "HSE06": -0.22, "PBEsol": -0.27}, {"member": "bare bixbyite Y₂O₃(111)", "note": "1s of C in C2H5S, bonded to 3 H and C; counted from free EtSH's C bonded to 3 H and C; its sort is unchecked against measurements", "r²SCAN": -1.13, "HSE06": -1.11, "PBEsol": -1.16}, {"member": "bare bixbyite In₂O₃(111)", "note": "1s of C in C2H5S, bonded to 3 H and C; counted from free EtSH's C bonded to 3 H and C; its sort is unchecked against measurements", "r²SCAN": -0.8, "HSE06": -0.81, "PBEsol": -0.82}, {"member": "bare hexagonal La₂O₃(0001)", "note": "1s of C in C2H5S, bonded to 3 H and C; counted from free EtSH's C bonded to 3 H and C; its own record has a doubt; its sort is unchecked against measurements. Its energy was slow to settle, as La₂O₃'s is without a hole too.", "r²SCAN": -1.44, "HSE06": -1.4, "PBEsol": -1.47}, {"member": "bare monoclinic HfO₂(-111)", "note": "1s of C in C2H5S, bonded to 3 H and C; counted from free EtSH's C bonded to 3 H and C; its sort is unchecked against measurements", "r²SCAN": -1.03, "HSE06": -1.03, "PBEsol": -1.06}], "agreement": {"margin": 0.1, "all methods": {"on_each_member's_sign": {"agree": 6, "disagree": 0}, "on_each_pair's_order": {"agree": 12, "disagree": 0, "too_close_to_tell": 3}}, "HSE06 against r²SCAN": {"on_each_member's_sign": {"agree": 6, "disagree": 0}, "on_each_pair's_order": {"agree": 12, "disagree": 0, "too_close_to_tell": 3}, "mean_difference": 0.01, "mean_absolute_difference_as_percent_of_the_mean_size": 1.4, "mean_absolute_difference_in_changes_between_members_as_percent_of_their_mean_size": 4.5}, "PBEsol against r²SCAN": {"on_each_member's_sign": {"agree": 6, "disagree": 0}, "on_each_pair's_order": {"agree": 12, "disagree": 0, "too_close_to_tell": 3}, "mean_difference": -0.0333, "mean_absolute_difference_as_percent_of_the_mean_size": 3.5, "mean_absolute_difference_in_changes_between_members_as_percent_of_their_mean_size": 2.5}}}, {"quantity": "shift from the substrate's own line, of a surface atom that the species has changed, in eV", "methods_and_checks": ["Plane-wave PAW DFT in VASP 6.6.1, as the difference of total energies with and without a core hole, corrected on a surface for the hole's periodic images. Each functional takes the same structure, which r²SCAN+rVV10 in our DFT code relaxed, mostly from a learned potential's proposal. Each element's binding energies are tied to one measured line, so the functionals' agreement on their size shows little, and it's their changes between members that test them. The runs have a frozen core, and on our test molecules r²SCAN's 2p shifts of Al, Si, P and S were on average 6 to 7% larger than all-electron PySCF's, by up to 0.6 eV, and some metals' were off by as large a share or more. A small shift whose initial- and final-state parts nearly cancel can be off by a larger one. A member with unlike atoms of an element gives the sort that its note names. Unless the quantity names an element, that atom can be of another element from one member to the next, as the one that binds comes first. Outside metals each face has its own zero, its vacuum level, so a change of binding energy between faces includes that of their potentials, and spectra wouldn't show it as it stands. Members can differ in their site and coverage, and their own records have the known errors."], "members": [{"member": "bare wurtzite ZnO(10-10)", "note": "2p3/2 of surface Zn bonded to 3 O, and to S of the species; its sort is unchecked against measurements", "r²SCAN": -0.1, "HSE06": -0.16, "PBEsol": -0.04}, {"member": "bare β-Ga₂O₃(010)", "note": "2p3/2 of surface Ga bonded to 3 O, and to S of the species; its sort is unchecked against measurements", "r²SCAN": -0.17, "HSE06": -0.19, "PBEsol": -0.11}, {"member": "bare bixbyite Y₂O₃(111)", "note": "3d5/2 of surface Y bonded to 5 O, and to S of the species; its sort is unchecked against measurements", "r²SCAN": 0.15, "HSE06": 0.15, "PBEsol": 0.13}, {"member": "bare bixbyite In₂O₃(111)", "note": "3d5/2 of surface In bonded to 5 O, and to S of the species; its sort is unchecked against measurements", "r²SCAN": 0.04, "HSE06": 0.02, "PBEsol": 0.05}, {"member": "bare hexagonal La₂O₃(0001)", "note": "1s of surface O bonded to H and 3 La; its own record has a doubt; its sort is unchecked against measurements. Its energy was slow to settle, as La₂O₃'s is without a hole too.", "r²SCAN": 2.92, "HSE06": 3.0, "PBEsol": 2.65}, {"member": "bare monoclinic HfO₂(-111)", "note": "4f7/2 of surface Hf bonded to 6 O, and to S of the species; its sort is unchecked against measurements", "r²SCAN": -0.19, "HSE06": -0.18, "PBEsol": -0.17}], "agreement": {"margin": 0.1, "all methods": {"on_each_member's_sign": {"agree": 4, "disagree": 0, "too_close_to_tell": 2}, "on_each_pair's_order": {"agree": 10, "disagree": 0, "too_close_to_tell": 5}}, "HSE06 against r²SCAN": {"on_each_member's_sign": {"agree": 4, "disagree": 0, "too_close_to_tell": 2}, "on_each_pair's_order": {"agree": 12, "disagree": 0, "too_close_to_tell": 3}, "mean_difference": -0.00167, "mean_absolute_difference_as_percent_of_the_mean_size": 5.3, "mean_absolute_difference_in_changes_between_members_as_percent_of_their_mean_size": 4.9}, "PBEsol against r²SCAN": {"on_each_member's_sign": {"agree": 4, "disagree": 0, "too_close_to_tell": 2}, "on_each_pair's_order": {"agree": 10, "disagree": 0, "too_close_to_tell": 5}, "mean_difference": -0.0233, "mean_absolute_difference_as_percent_of_the_mean_size": 12.3, "mean_absolute_difference_in_changes_between_members_as_percent_of_their_mean_size": 11.4}}}]}